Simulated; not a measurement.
{"formula": "Sn5Se4S", "space_group": "C2/m", "property": "relaxed structure and formation energy", "method": {"name": "r²SCAN+rVV10", "program": "our DFT code", "known_error": "On compounds with a large volume per atom in our tests, it missed measured formation enthalpies by 0.06 eV per atom and volumes by 1.7% on average. Its competing phases and elements may have used one too. Put on one zero, their energies agreed within 0.13 meV per atom in nine of ten, but about one magnetic run in fifty ended in another state."}, "notes": ["A learned potential took the relaxation's first steps, and DFT finished it. No distortion of lower symmetry was looked for, except any that an order of spins or orbitals brings, so the crystal may be unstable against one.", "The values with spin–orbit coupling rest on a further run, with no atom moved. All the others leave it out. In our tests on six compounds, our DFT code and VASP differed by 0.01 eV per atom on average in the coupling's effect on the formation energy.", "The hull is built from a list of measured and predicted phases of these elements, in the same method. Most of those were relaxed by a learned potential and then loosely by DFT, which in a few left the potential's cell as it was.", "A label such as Sn1 counts that element's sites, in the structure's order.", "The formation energy is relative to grey Sn, trigonal Se and orthorhombic S₈.", "Our list of phases has no other structure of this formula, so none was compared.", "Its two gaps alone don't show whether spin–orbit coupling has inverted the bands."], "caution": "Some of these results are doubtful; see the notes after them.", "structure": {"cell": {"a": 13.944, "b": 4.203, "c": 10.289, "beta": 119.44}, "sites": [["Sn", "2a", 0, 0, 0], ["Sn", "4i", 0.1976, 0, 0.7944], ["Sn", "4i", 0.4035, 0, 0.5957], ["Se", "4i", 0.1979, 0, 0.3031], ["Se", "4i", 0.3973, 0, 0.0976], ["S", "2c", 0, 0, 0.5]], "relaxed_in": "r²SCAN+rVV10", "before_relaxation": {"source": "a calculated one from the Alexandria database", "space_group": "C2/m", "cell": {"a": 14.107, "b": 4.249, "c": 10.411, "beta": 119.49}, "sites": [["Sn", "2a", 0, 0, 0], ["Sn", "4i", 0.1972, 0, 0.7941], ["Sn", "4i", 0.4035, 0, 0.5958], ["Se", "4i", 0.198, 0, 0.3029], ["Se", "4i", 0.3976, 0, 0.0979], ["S", "2c", 0, 0, 0.5]]}}, "values": {"formation_energy_eV_per_atom": -0.433, "energy_above_hull_meV_per_atom": 54, "cohesive_energy_eV_per_atom": 3.55, "band_gap_eV": 0.0, "states_at_fermi_level_per_eV_per_atom": 0.007, "unenhanced_sommerfeld_coefficient_mJ_per_K2_per_mol_of_atoms": 0.017, "density_g_per_cm3": 5.95, "volume_Å3_per_atom": 26.26, "magnetic_order": "none", "formation_energy_with_spin_orbit_eV_per_atom": -0.422, "band_gap_with_spin_orbit_eV": 0.18, "dimensions_of_bonding": 3, "is_polar": false, "nearest_neighbours_Å": {"Sn–S": 2.92, "Sn–Se": 2.97}, "neighbours": {"Sn1": "6 Se at 2.98 Å [SnSe₆ octahedron]", "Sn2": "1 S at 2.93 Å and 5 Se (2 at 2.97, 1 at 2.99 and 2 at 3.00 Å) [SnSSe₅ octahedron]", "Sn3": "2 S at 2.92 Å and 4 Se (1 at 2.97, 2 at 2.99 and 1 at 3.01 Å) [SnS₂Se₄ octahedron]", "Se1": "6 Sn at 2.97 to 3.00 Å", "Se2": "6 Sn at 2.97 to 3.01 Å", "S": "6 Sn (4 at 2.92 and 2 at 2.93 Å)"}, "lowest_mixture_of_other_formulas": [{"formula": "SnSe", "space_group": "Pnma", "share_of_atoms": 0.8, "formation_energy_eV_per_atom": -0.478, "structure_is_from": "the Materials Project"}, {"formula": "SnS", "space_group": "Pnma", "share_of_atoms": 0.2, "formation_energy_eV_per_atom": -0.522, "structure_is_from": "the Materials Project"}], "energy_above_that_mixture_meV_per_atom": 54}, "notes_on_the_results": {"notes": ["The states at the Fermi level are averaged over about 0.1 eV. The mesh of k-points doesn't resolve so few, so they and the Sommerfeld coefficient are only rough.", "Through its 6 Se, Sn1 shares edges with 12 Sn, and corners with 6 Sn (Sn–Se–Sn 176 to 178°). Through its 5 Se and 1 S, Sn2 shares edges with 12 Sn, and corners with 6 Sn (Sn–S/Se–Sn 178 to 180°). Through its 4 Se and 2 S, Sn3 shares edges with 12 Sn, and corners with 6 Sn (Sn–S/Se–Sn 176 to 180°).", "The relaxed crystal is itself among the listed phases, one from Alexandria.", "No moments survive from a start with parallel spins.", "Any gap is under 0.05 eV, as the valence and conduction bands touch or nearly do. They are at most 0.01 eV apart.", "Its bands, in r²SCAN+rVV10, touch or overlap only slightly, and that functional can close a real gap."]}, "run_times": {"relaxation_and_ground_state": ["The learned potential PET-MAD, first guess at the structure, which DFT may not use (10 atoms): 11 s on 4 vCPUs (Intel Xeon).", "Our DFT code, r²SCAN+rVV10 single point, 3 runs (10 atoms): from 9 s (48 k-points, light settings) to 16 s (36 k-points, spin-polarised) on 4 vCPUs (AMD EPYC), summing to 40 s.", "Our DFT code, r²SCAN+rVV10 relaxation, 2 runs (10 atoms): 11 s (81 k-points, 5 steps) and 12 s (144 k-points, 4 steps) on 16 vCPUs (AMD EPYC).", "Our DFT code, r²SCAN+rVV10 single point with band energies, 4 runs (10 atoms, 108 k-points): from 7 s (bands at 16 k-points) to 16 s (bands at 141 k-points) on 16 vCPUs (AMD EPYC), summing to 46 s.", "Our DFT code, r²SCAN+rVV10 single point with band energies (10 atoms, 108 k-points, bands at 9 k-points): 16 s on 4 vCPUs (AMD EPYC).", "Our DFT code, r²SCAN+rVV10 single point with density of states (10 atoms, 81 k-points, 648-point k-mesh for the density of states): 12 s on 16 vCPUs (AMD EPYC).", "Our DFT code, r²SCAN+rVV10+SOC single point with density of states (10 atoms, 81 k-points, 648-point k-mesh for the density of states): 44 s on 16 vCPUs (AMD EPYC).", "Our DFT code, r²SCAN+rVV10+SOC single point with band energies, 2 runs (10 atoms, 81 k-points): 15 s (bands at 11 k-points) and 81 s (with a search for the band edges over many further k-points) on 16 vCPUs (AMD EPYC).", "Together these used 63 vCPU-minutes."]}}